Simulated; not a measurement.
{"formula": "Ag2NiMn2S6", "space_group": "C2/m", "property": "magnetic ordering temperature, exchange couplings and magnons", "method": {"name": "r²SCAN linear response, with a classical Monte Carlo", "program": "The DFT code and UppASD 6.0.2"}, "notes": ["The spins are turned slightly, with all the electrons free to relax, and the energy is mapped on E = −Σ J e·e over pairs of unit vectors, so a positive J favours parallel spins.", "The magnons are from linear spin-wave theory without anisotropy.", "The Curie–Weiss temperature is much rougher than an ordering temperature, and can have the wrong sign where couplings compete.", "A coupling's neighbours are the number of such pairs that an atom of its first site has, on average.", "An element's sites are numbered as they come in the structure.", "The remaining notes are on the crystal's structure and ground state.", "r²SCAN's large moments can open a gap in a chalcogenide or pnictide of Fe, Co or Ni that is really a metal, as FeSe is, though a real gap may also be over twice as wide.", "r²SCAN can choose the wrong magnetic order, or give one to a crystal that really has none."], "caution": "Some of these results are doubtful; see the notes after them.", "values": {"neel_temperature_K": 147, "mean_field_temperature_K": 267, "curie_weiss_temperature_K": -29, "model_keeps_the_order": true, "magnon_bandwidth_meV": 134, "fastest_magnon_speed_km_per_s": 13, "slowest_magnon_speed_km_per_s": 3.2, "mean_spins_with_what_they_induce_μB": {"Ni": 1.74, "Mn": 3.0}, "chief_couplings": [{"pair": "Mn–Mn", "distance_Å": 3.28, "neighbours": 1, "spins": "parallel", "J_meV": 3.9}, {"pair": "Mn–Mn", "distance_Å": 3.52, "neighbours": 2, "spins": "opposed", "J_meV": 5.1}, {"pair": "Ni–Mn", "distance_Å": 3.39, "neighbours": 4, "spins": "opposed", "J_meV": -18.0}, {"pair": "Ni–Mn", "distance_Å": 3.52, "neighbours": 2, "spins": "parallel", "J_meV": -8.0}, {"pair": "Ni–Mn", "distance_Å": 6.8, "neighbours": 2, "spins": "parallel", "J_meV": 7.5}, {"pair": "Ni–Mn", "distance_Å": 6.91, "neighbours": 4, "spins": "parallel", "J_meV": 7.8}, {"pair": "Ni–Ni", "distance_Å": 7.76, "neighbours": 2, "spins": "opposed", "J_meV": -1.6}]}, "structure": {"cell": {"a": 5.944, "b": 10.318, "c": 7.757, "beta": 113.48}, "sites": [["Ag", "4g", 0, 0.183, 0], ["Ni", "2c", 0, 0, 0.5], ["Mn", "4h", 0, 0.3411, 0.5], ["S", "4i", 0.4374, 0, 0.6836], ["S", "8j", 0.0755, 0.1695, 0.3232]], "relaxed_in": "r²SCAN", "starting_structure": "a calculated one from the Alexandria database"}, "ground_state": {"method": "r²SCAN", "program": "dft", "energy_above_hull_meV_per_atom": 39, "magnetic_order": "antiferromagnetic"}, "notes_on_the_results": {"notes": ["In this calculation it is an insulator. The moment on S1 (0.10 μB) counts as induced, and not as a spin. Induced moments are by Hirshfeld's partitioning.", "All of one atom's couplings add up to: Ni +104, Mn +41.8 meV. In such a sum each counts as positive where it favours this order. The model fades them out between 7 and 14 Å, and each sum is of the faded ones, though the chief couplings are given whole. In the model, parallel spins lie 41 meV per spin above this order, with the structure held.", "In the model this order is stable against every small turn, so no spiral, canting or other order lies lower.", "In one direction its order has next to no stiffness, since its layers or chains are hardly coupled or since couplings cancel, and a lone layer or chain of such spins never quite orders. So the Monte Carlo's figure is only an estimate: the temperature at which the order spreads across the finite sample that was simulated, or across one of its layers. Whether and where the real crystal orders would depend on its anisotropy and on quantum fluctuations, which are left out.", "The response is on a k-mesh of 75 points, with a smearing of 0.05 eV.", "With the same couplings, quantum spins that all had one S would have mean-field and Curie–Weiss temperatures (S + 1)/S times as large as these classical ones. But the model's moments differ in size, and if the real spins do too, no such factor holds.", "For Cr, Mn, Fe and Ni, r²SCAN's couplings are usually too strong (judging by Alaei et al., arXiv:2504.15764). Classical spins order too low, which partly hides that in the temperature."]}, "run_times": {"this_property": ["r²SCAN single point (22 atoms, 36 k-points, spin-polarised, light settings): 8 s on 16 vCPUs (AMD EPYC).", "r²SCAN single point with exchange couplings (22 atoms, 75 k-points, spin-polarised): 2.8 min on 16 vCPUs (Intel Xeon).", "UppASD, classical Heisenberg Monte Carlo temperature scan with the model's ground state and spin waves (6 spins and 452 couplings per cell, supercells of some thousands of spins): 4.3 min on 2 vCPUs (AMD EPYC).", "Together these used 56 vCPU-minutes."]}}